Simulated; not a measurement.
{"formula": "NiScF6", "space_group": "R-3", "property": "relaxed structure and formation energy", "method": {"name": "r²SCAN+U (U = 2.4 eV on Ni)", "program": "dft", "known_error": "On oxides and halides with a U in our tests, it missed measured formation enthalpies by 0.03 eV per atom and volumes by 1% on average. Its competing phases and elements may have used one too. Put on one zero, their energies agreed within 0.13 meV per atom in nine of ten, but about one magnetic run in fifty ended in another state."}, "notes": ["The hull is built from a list of measured and predicted phases of these elements, in the same method. Most of those were relaxed by a learned potential and then loosely by DFT, which in a few left the potential's cell as it was.", "The energies of the metals with a U, and of O₂, F₂ and Cl₂, each have a shift that is fitted to measured formation enthalpies.", "In our tests on fluorides of Cr and Co, the method favoured the metal's higher valence by about 0.2 eV per metal atom, which bears on the energy above the hull.", "The formation energy is relative to Ni's fitted energy, hcp Sc (ferromagnetic in r²SCAN, unlike the real metal; the moments lower that metal by about 40 meV per Sc atom) and F₂'s fitted energy.", "Our list of phases has no other structure of this formula, so none was compared.", "Its gap is called direct or indirect in the zone of the magnetic cell, which is twice as large as the crystal's primitive cell and folds its bands.", "In our tests on five chlorides and bromides, the gap in r²SCAN with a U was up to 1.5 eV too narrow. We have tested no fluoride, whose gap may be several eV too narrow.", "r²SCAN+U can choose the wrong magnetic order, or give one to a crystal that really has none."], "caution": "Some of these results are doubtful; see the notes after them.", "structure": {"cell": {"a": 5.159, "c": 13.523}, "sites": [["Ni", "3a", 0, 0, 0], ["Sc", "3b", 0, 0, 0.5], ["F", "18f", 0.06, 0.3454, 0.5861]], "relaxed_in": "r²SCAN+U (U = 2.4 eV on Ni)", "before_relaxation": {"source": "a calculated one from the Open Quantum Materials Database", "space_group": "R-3", "cell": {"a": 4.758, "c": 13.307}, "sites": [["Ni", "3a", 0, 0, 0], ["Sc", "3b", 0, 0, 0.5], ["F", "18f", 0.0075, 0.3517, 0.5861]]}}, "values": {"formation_energy_eV_per_atom": -3.029, "energy_above_hull_meV_per_atom": 31, "band_gap_eV": 1.83, "gap_is_direct": false, "least_direct_gap_eV": 1.93, "density_g_per_cm3": 3.48, "volume_Å3_per_atom": 12.99, "magnetic_order": "antiferromagnetic", "kind_of_order_is_decided_in_this_method": true, "net_moment_μB_per_formula_unit": 0.0, "dimensions_of_bonding": 3, "is_polar": false, "nearest_neighbours_Å": {"Ni–F": 1.89, "Sc–F": 2.02}, "neighbours": {"Ni": "6 F at 1.89 Å [NiF₆ octahedron]", "Sc": "6 F at 2.02 Å [ScF₆ octahedron]", "F": "1 Ni at 1.89 Å and 1 Sc at 2.02 Å (Ni–F–Sc 145°)"}, "shortest_distances_of_other_pairs_Å": {"Ni–Sc": 3.74}, "lowest_mixture_of_other_formulas": [{"formula": "NiF3", "space_group": "R-3", "share_of_atoms": 0.5, "formation_energy_eV_per_atom": -1.849, "structure_is_from": "the Materials Project"}, {"formula": "ScF3", "space_group": "Pm-3m", "share_of_atoms": 0.5, "formation_energy_eV_per_atom": -4.272, "structure_is_from": "the Materials Project"}], "energy_above_that_mixture_meV_per_atom": 31}, "notes_on_the_results": {"notes": ["DFT reaches this structure both by itself and after a learned potential has taken the relaxation's first steps. No distortion of lower symmetry was looked for, except any that an order of spins or orbitals brings, so the crystal may be unstable against one.", "Through its 6 F, Ni shares corners with 6 Sc. Through its 6 F, Sc shares corners with 6 Ni.", "Occupations of the d shells' natural orbitals, out of 1 for each spin, with U = 2.4 eV on Ni: Ni, majority 1.00 × 3, 0.99 × 2 and minority 1.00 × 2, 0.28 × 2, 0.17.", "The electrons with a U may settle in several states, and this is the lowest that a search found in this cell."]}, "run_times": {"relaxation_and_ground_state": ["The learned potential PET-OMat, first guess at the structure, which DFT may not use (8 atoms): 7 s on 4 vCPUs (Intel Xeon).", "r²SCAN+U single point, 17 runs: from 6 s (8 atoms, 98 k-points, light settings) to 17 s (8 atoms, 392 k-points, spin-polarised) on 4 vCPUs (AMD EPYC), summing to 3.0 min.", "r²SCAN+U single point, 6 runs (16 atoms, spin-polarised): from 10 s (54 k-points, light settings) to 24 s (200 k-points, light settings) on 16 vCPUs (AMD EPYC), summing to 85 s.", "r²SCAN+U search for the lowest filling of the orbitals, 3 runs (spin-polarised, light settings): from 6 s (16 atoms, 16 k-points) to 2.2 min (8 atoms, 3×3×3 k-mesh) on 4 vCPUs (AMD EPYC), summing to 2.7 min.", "r²SCAN+U relaxation, 3 runs (8 atoms, spin-polarised): from 10 s (4×4×4 k-mesh, 2 steps) to 14 s (98 k-points, 6 steps) on 4 vCPUs (AMD EPYC), summing to 37 s.", "r²SCAN+U single point with band energies, 2 runs (16 atoms, 196 k-points, spin-polarised): 13 s (bands at 10 k-points) and 14 s (bands at 47 k-points) on 16 vCPUs (AMD EPYC).", "Together these used 56 vCPU-minutes."]}}